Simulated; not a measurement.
{"formula": "C13H12Br2N4OZn", "space_group": "P-1", "property": "orbital make-up of the electronic states", "method": {"name": "r²SCAN+rVV10, with Löwdin's projections of the states", "program": "our DFT code", "known_error": "In our tests on 61 crystals, our DFT code and VASP agreed within 0.05 eV on a centre and 1 point on a share nine times in ten, but another choice of orbitals often changes a share by 10 to 60% of itself, and typically moves a centre by 0.1 eV, or by 0.3 for an early metal's d and 0.7 for a metal's p."}, "notes": ["Our DFT code projects the states on free atoms' orbitals, made orthogonal by Löwdin's method, and our own script averages over energy, so counts and shares are approximate.", "A shell's centre is the mean energy of the middle 80% of its filled states, over all its element's atoms, and its marks are the means around their 10% and 90% points. Its count includes its share of the bonds, so a formally empty shell has one too.", "What a shell has below the lowest energy that is counted, as in the 2s bands of N, O and F, is left out, so its count can be short.", "In our tests against measurement (in arXiv:1505.05245 and arXiv:2007.11150), r²SCAN put the d states of Zn and Cd 1.6 to 3.2 eV too high.", "Energies are from the valence-band top, and states are counted down to −12 eV, or −17 for Zn 3d. A shell may have gaps between its marks, so its centre is a mean and needn't be a level. Weight in a distant band can pull a mark far out, and the centre too.", "The shares of the highest filled and the lowest empty state are means over any states that are degenerate with them. Those within 0.3 eV can differ, since a flatter band nearby can outweigh that state.", "The rest of the states lies in shells that aren't named, such as most elements' outer s, or in no orbital, as between the atoms. Most metals' empty p shells aren't projected on, so their neighbours' counts and shares take in part of that weight.", "These states are calculated without spin–orbit coupling, which would split Br 4p."], "caution": "The crystal's structure or ground state is in some doubt; see the notes after the results.", "values": {"filled_shells": {"Zn 3d": {"electrons_per_atom": 10.0, "centre_eV": -5.11, "lower_mark_eV": -5.7, "upper_mark_eV": -3.9}, "C 2p": {"electrons_per_atom": 2.6, "centre_eV": -5.39, "lower_mark_eV": -9.4, "upper_mark_eV": -2.0}, "O 2p": {"electrons_per_atom": 4.7, "centre_eV": -3.45, "lower_mark_eV": -6.9, "upper_mark_eV": -0.6}, "N 2p": {"electrons_per_atom": 3.3, "centre_eV": -4.94, "lower_mark_eV": -9.5, "upper_mark_eV": -0.6}, "H 1s": {"electrons_per_atom": 0.6, "centre_eV": -6.13, "lower_mark_eV": -9.9, "upper_mark_eV": -3.8}, "Br 4p": {"electrons_per_atom": 5.7, "centre_eV": -1.31, "lower_mark_eV": -3.0, "upper_mark_eV": -0.8}}, "shares_within_0.3_eV_of_the_valence_band_top_percent": {"N 2p": 38, "C 2p": 37, "O 2p": 18, "Br 4p": 4, "H 1s": 2, "the rest": 1}, "shares_within_0.3_eV_of_the_conduction_band_bottom_percent": {"C 2p": 67, "N 2p": 22, "O 2p": 5, "H 1s": 1, "Br 4p": 1, "the rest": 3}, "shares_of_the_highest_filled_state_percent": {"N 2p": 41, "C 2p": 36, "O 2p": 16, "Br 4p": 4, "H 1s": 1, "the rest": 1}, "shares_of_the_lowest_empty_state_percent": {"C 2p": 68, "N 2p": 22, "O 2p": 5, "H 1s": 1, "Br 4p": 1, "the rest": 3}}, "structure": {"cell": {"a": 7.401, "b": 7.628, "c": 14.748, "alpha": 93.75, "beta": 103.06, "gamma": 115.43}, "sites": [["Zn", "2i", 0.2011, 0.2106, 0.2611], ["C", "2i", 0.1516, 0.3541, 0.6258], ["C", "2i", 0.2353, 0.5446, 0.9803], ["C", "2i", 0.2727, 0.6412, 0.9058], ["C", "2i", 0.2995, 0.1175, 0.4696], ["C", "2i", 0.2937, 0.6057, 0.4797], ["C", "2i", 0.3561, 0.4948, 0.1438], ["C", "2i", 0.3651, 0.5149, 0.64], ["C", "2i", 0.3699, 0.7197, 0.4147], ["C", "2i", 0.3927, 0.6063, 0.0653], ["C", "2i", 0.382, 0.1435, 0.0033], ["C", "2i", 0.4231, 0.139, 0.56], ["C", "2i", 0.4133, 0.2338, 0.9267], ["C", "2i", 0.4278, 0.6359, 0.569], ["O", "2i", 0.1785, 0.3539, 0.1361], ["N", "2i", 0.3711, 0.2253, 0.4068], ["N", "2i", 0.461, 0.7931, 0.916], ["N", "2i", 0.4718, 0.4448, 0.784], ["N", "2i", 0.4866, 0.4449, 0.2832], ["H", "2i", 0.0687, 0.4061, 0.6645], ["H", "2i", 0.0865, 0.4179, 0.9714], ["H", "2i", 0.0627, 0.3054, 0.5515], ["H", "2i", 0.1605, 0.2306, 0.6565], ["H", "2i", 0.1583, 0.6038, 0.8381], ["H", "2i", 0.1359, 0.0111, 0.4462], ["H", "2i", 0.1342, 0.491, 0.4597], ["H", "2i", 0.2361, 0.0225, 0.0045], ["H", "2i", 0.2701, 0.6983, 0.3444], ["H", "2i", 0.2881, 0.1838, 0.8618], ["H", "2i", 0.3577, 0.0483, 0.6091], ["H", "2i", 0.4912, 0.8634, 0.8601], ["Br", "2i", 0.1152, 0.8235, 0.7069], ["Br", "2i", 0.1892, 0.9096, 0.1878]], "relaxed_in": "r²SCAN+rVV10", "starting_structure": "a measured one from the Crystallography Open Database"}, "ground_state": {"method": "r²SCAN+rVV10", "program": "our DFT code", "energy_above_hull_meV_per_atom": 232, "magnetic_order": "none"}, "notes_on_the_results": {"notes": ["The remaining notes are on the crystal's structure and ground state.", "In our tests on crystals of molecules, so narrow a gap in r²SCAN+rVV10 was typically 25 to 40% narrower than HSE06's, which may itself be too narrow."]}, "run_times": {"this_property": ["Our DFT code, r²SCAN+rVV10 single point with density of states (66 atoms, 48 k-points, 288-point k-mesh for the density of states): 5.0 min on 16 vCPUs (Intel Xeon)."]}}